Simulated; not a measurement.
{"formula": "K3Ag2PdCl9", "space_group": "P-3m1", "property": "plasma frequency and Fermi velocity", "method": {"name": "r²SCAN+rVV10", "program": "The DFT code and BoltzTraP2 26.3.1", "known_error": "In our tests on 28 metals, its plasma frequencies missed the measured ones by 13% in the median and were mostly too high, most of all in the magnets Fe and FeSn, at 1.7 and 2.6 times the measured."}, "notes": ["BoltzTraP2 interpolated the bands from 181 irreducible k-points. The sums over the Fermi surface are at 300 K, without spin–orbit coupling. The plasma frequency is Drude's, unscreened. All electrons are taken to have one mean free path λ, which isn't calculated. Correlations that make electrons heavier are left out.", "The remaining notes are on the crystal's structure and ground state.", "r²SCAN+rVV10 puts Cu's and Ag's filled d levels too high, so such a compound's gap is typically 1 to 2 eV too narrow, and can close."], "caution": "Some of these results are doubtful; see the notes after them.", "structure": {"cell": {"a": 7.079, "c": 8.606}, "sites": [["K", "1a", 0, 0, 0], ["K", "2d", "1/3", "2/3", 0.3106], ["Ag", "2d", "1/3", "2/3", 0.8258], ["Pd", "1b", 0, 0, 0.5], ["Cl", "3e", 0.5, 0, 0], ["Cl", "6i", 0.1598, 0.8402, 0.659]], "relaxed_in": "r²SCAN+rVV10", "starting_structure": "a calculated one from the Alexandria database"}, "values": {"plasma_frequency_eV": 1.4, "rms_fermi_velocity_1e5_m_per_s": 3.27, "resistivity_times_mean_free_path_1e-16_ohm_m2": 85.8, "lowest_plasma_frequency_eV": 1.38, "highest_plasma_frequency_eV": 1.44, "resistivity_times_mean_free_path_along_best_axis_1e-16_ohm_m2": 80.5, "resistivity_times_mean_free_path_along_worst_axis_1e-16_ohm_m2": 88.7}, "ground_state": {"method": "r²SCAN+rVV10", "program": "dft", "energy_above_hull_meV_per_atom": 6, "magnetic_order": "none"}, "notes_on_the_results": {"notes": ["The plasma frequency is 1.38 eV in the ab plane and 1.44 along c, with a root mean square of 1.40. On their own k-mesh, these sums have 0.17 states per eV and atom at the Fermi level.", "The resistivity times λ is 88.7 × 10⁻¹⁶ Ω m² in the ab plane and 80.5 along c, with a harmonic mean of 85.8.", "In this method it has few carriers, whose number rests on a slight overlap of the bands, so these figures are only rough."]}, "run_times": {"this_property": ["r²SCAN+rVV10 single point with band energies, 5 runs (15 atoms, 144 k-points): from 9 s (bands at 181 k-points) to 43 s (bands at 320 k-points) on 16 vCPUs, summing to 1.8 min.", "BoltzTraP2, band interpolation and Boltzmann transport, 3 runs (15 atoms, 4 bands): from 2 s (38 irreducible k-points) to 3 s (181 irreducible k-points) on 4 vCPUs (AMD EPYC), summing to 7 s.", "Together these used 29 vCPU-minutes."]}}